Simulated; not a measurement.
{"formula": "BaRu2Xe5F22", "space_group": "Fmmm", "property": "Mössbauer parameters", "of": {"nucleus": "99Ru"}, "method": {"name": "r²SCAN", "program": "dft", "known_error": "In our tests its isomer shifts missed 11 measured ones by 0.06 mm/s on average, of a range of 1.9."}, "notes": ["The parameters are for atoms at rest. Velocities are for the γ ray of 89.4 keV. The coupling is eQVzz, for the excited level's tabulated quadrupole moment Q of +231 mb (Stone, IAEA, INDC(NDS)-0833, 2021).", "The hyperfine field rests on the calculated magnetic order, leaves out its orbital and dipolar parts, which can be as large, and isn't given as a value. In our tests on two oxides, with parallel spins, it was 0.9 and 2.9 times the measured one.", "The isomer shift is against Ru metal, from the density at the nucleus by a straight line that is fitted to the measured shifts of 11 sites. Four of those are complex ions, which we calculated in salts of our own choice. We haven't compared this nucleus's calculated couplings with measured ones.", "Spin–orbit coupling is left out, which can move the gradients at and beside Xe. In our tests it moved some heavy elements' by next to nothing, and Bi's in Bi₂Se₃ by over half.", "The gradients are those of the magnetic state, whose order, uneven filling of the orbitals or slight distortion can give a site a gradient or an asymmetry that the structure's symmetry forbids.", "The gradient at Ru depends on how its open d shell is filled, which spin–orbit coupling, left out here, can change. In our tests on four salts of Fe with nearly degenerate d orbitals, the splittings were mostly 1.6 to 3 times too large.", "The remaining notes are on the crystal's structure and ground state.", "The magnetic orders were compared without spin–orbit coupling, which is strong on Ru, and can change which is lowest.", "r²SCAN can choose the wrong magnetic order, or give one to a crystal that really has none."], "caution": "The crystal's structure or ground state is in some doubt; see the notes after the results.", "values": {"sites": {"Ru": {"isomer_shift_mm_per_s": 0.08, "quadrupole_coupling_mm_per_s": 0.23, "Vzz_1e21_V_per_m2": 2.92, "asymmetry": 0.02, "Vzz_axis": "towards a neighbouring F", "contact_hyperfine_field_T": null}}}, "structure": {"cell": {"a": 12.15, "b": 13.731, "c": 13.65}, "sites": [["Ba", "4a", 0, 0, 0], ["Ru", "8d", 0.25, 0, 0.25], ["Xe", "4b", 0, 0, 0.5], ["Xe", "8c", 0, 0.25, 0.25], ["Xe", "8e", 0.25, 0.25, 0], ["F", "8h", 0, 0.3539, 0], ["F", "16m", 0, 0.1784, 0.121], ["F", "16n", 0.1232, 0, 0.1717], ["F", "16o", 0.1857, 0.1149, 0], ["F", "32p", 0.1862, 0.0961, 0.3279]], "relaxed_in": "r²SCAN", "starting_structure": "a calculated one from the Materials Project"}, "ground_state": {"method": "r²SCAN", "program": "dft", "energy_above_hull_meV_per_atom": 0, "magnetic_order": "ferromagnetic", "kind_of_order_is_decided_in_this_method": false}, "notes_on_the_results": {"notes": ["At Ru the calculation gives a contact hyperfine field of −57.1 T, counted as positive along the crystal's net spin moment.", "By Löwdin's projections, Ru's d orbitals hold 5.56 electrons, and dxy + dx²−y² − (dxz + dyz)/2 − dz² is +0.01, with z along the axis of Vzz. These counts move charge from anions to cations, so they compare only between sites with like neighbours, and to about 0.03 electron. A positive imbalance makes Vzz more positive, but uneven p orbitals, which aren't counted, often outweigh it.", "The remaining notes are on the crystal's structure and ground state.", "The magnetic order is undecided, since the lowest states are too close to rank with confidence.", "The gap depends on the order: in r²SCAN and on the same k-points, another state, with opposed spins and no net moment, has a gap that is 0.06 eV wider.", "Without a U, the gap in r²SCAN of a compound with moments on an open d shell can be several times too narrow."]}, "run_times": {"this_property": ["r²SCAN single point with electric field gradients (30 atoms, 4×4×4 k-mesh, spin-polarised): 38 s on 16 vCPUs (AMD EPYC).", "r²SCAN single point (30 atoms, 4×4×4 k-mesh, spin-polarised): 59 s on 16 vCPUs (AMD EPYC).", "Together these used 26 vCPU-minutes."]}}